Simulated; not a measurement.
{"formula": "GaAlAs2", "space_group": "P-4m2", "property": "Bader charges", "method": {"name": "r²SCAN, with Bader's analysis of the density", "program": "our DFT code", "known_error": "In our tests on over 100 crystals, our DFT code's and VASP's mean charges of an element differed by 0.01 e in the median, and by about 0.3 e at most, in perchlorates, where our DFT code's match a calculation with all the electrons."}, "notes": ["A Bader charge is not an oxidation state: in a salt it's usually smaller, and in an alloy it also counts how the atoms share the space.", "Our own script averages the atoms' charges, and gives any maximum of the density on a bond between two like atoms of a non-metal or metalloid to those atoms.", "The remaining notes are on the crystal's structure and ground state.", "The gap in r²SCAN is typically 20 to 30% too narrow, by our tests."], "values": {"mean_charges_e": {"Ga": 0.78, "Al": 2.08, "As": -1.43}, "mean_basin_volumes_Å3": {"Ga": 16.6, "Al": 7.4, "As": 33.7}}, "structure": {"cell": {"a": 4.014, "c": 5.667}, "sites": [["Ga", "1a", 0, 0, 0], ["Al", "1c", 0.5, 0.5, 0.5], ["As", "2g", 0, 0.5, 0.2506]], "relaxed_in": "r²SCAN", "starting_structure": "a calculated one from the Open Quantum Materials Database"}, "ground_state": {"method": "r²SCAN", "program": "our DFT code", "energy_above_hull_meV_per_atom": 4, "magnetic_order": "none"}, "run_times": {"this_property": ["Our DFT code, r²SCAN single point with Bader charges (4 atoms, 392 k-points): 5 s on 4 vCPUs (AMD EPYC)."]}}